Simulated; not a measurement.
{"title": "Selective deposition: binding and first reactions of BuSH [butanethiol] on α-cristobalite SiO₂(101) with 4.9 Cl per nm²", "notation": "A star marks what is bound to the surface.", "series": [{"series": "Selective deposition: BuSH [butanethiol] on each surface", "what_changes": "the surface"}, {"series": "Selective deposition: each inhibitor on α-cristobalite SiO₂(101) with 4.9 Cl per nm²", "what_changes": "the inhibitor"}], "method": {"slab": "The slab was cut from the bulk crystal, with two sheets of tetrahedra. Its lowest layers are held at the bulk's places, and their cut bonds are capped with H. Its top was annealed with the learned potential PET-MAD-S 1.6, and r²SCAN+rVV10 then chose among several forms. For this record DFT relaxed all but the 40 held atoms of the slab's 104 (Si₃₂H₈O₅₆Cl₈), in a periodic cell of 12.86 by 12.86 Å at 99° (1.63 nm²) that is 30 Å high.", "dft": "Plane-wave PAW DFT, with a cutoff of 540 eV (around which the plane waves fade out), the Γ point alone, Gaussian smearing of 0.01 eV and a dipole correction. Each gas is one molecule in a box, at the same cutoff. Structures were converged on r²SCAN+rVV10's own forces, to 0.03 eV/Å unless a doubt says otherwise, by our optimiser, in which a learned potential only chooses the next point. Each energy is then a single point with a search for lower electronic states, magnetic ones included. The values in HSE06-D3(BJ), optB88-vdW, rev-vdW-DF2 and ωB97M-V are such single points on r²SCAN+rVV10's structures, and not those methods' own minima or saddles.", "search_for_poses": "Poses of the whole molecule were proposed by the learned potential PET-MAD-S 1.6.0 and another learned potential, from 240 starts and by brief heating. DFT relaxed 7 of the lowest. The bound state is the lowest that stayed whole, of those and of the reactions' own starts, and a lower one may exist.", "search_for_reactions": "The sorts of reaction were chosen by rule, from the molecule's groups and the face's sites. Each was searched with the potential PET-MAD (PET-MAD-S 1.6, learned from r²SCAN without spin), with D3(BJ) added, from many docked starts at a few sites of each kind and from the lowest poses, by climbing from half-made bonds and by driving them. A second search with a learned potential proposed further paths. DFT followed the likeliest paths of the likeliest sorts, going by their tops and by how firmly their products are held. A product is its own path's, and a lower one may lie at another site. A saddle has a negative curvature in DFT, and was followed down on both sides. No barrier was searched for between the gas, the bound state and a path's own start. A lower path, or another reaction altogether, may exist.", "warnings": "The optimiser's points go through the program's interface for dynamics, which can warn of a trajectory's energy whenever the search jumps to an unrelated structure. A real change of electronic state at a given structure shows against its single point, and is then listed as a doubt.", "states": "All of these are r²SCAN+rVV10's, unless a key names another method. An atom's number is its place in the cell, and a bonded neighbour is any atom within about 1.3 times the sum of the covalent radii, which at a saddle can be a mere contact. Energies count from the surface before the step, with any arriving gas far away. An imaginary wavenumber is from DFT's curvature along a direction that the optimiser's model gave, so its size is a lower limit. A slab's gap and edges are those of the whole thin slab at its k-points, surface states and underside included, so they aren't the material's own. Where a molecule has no bound empty level, its LUMO is a state of its box. The dipole is the whole cell's, and is positive where its positive end is on top. Lists of vibrations hold the other atoms still, and so can give a smaller imaginary one. Positions are those of the molecule and the atoms that hold it, with the vacuum along +z."}, "known_errors": ["This method's transition states missed our check against measurements: r²SCAN+rVV10 put 18 of 19, mostly of small molecules on silicon and metals, lower against the gas than experiments do, and was off by 0.38 eV on average (76% of their mean size, or 3.7 decades in a rate at 250 °C), and rev-vdW-DF2 by 0.30 eV (59%). A second check judged r²SCAN+rVV10's mean errors by pass marks that we fixed beforehand. Its measurements are mostly of small molecules, and its desorptions mostly of weakly bound ones, near 200 K. The 55 free-energy barriers to desorption from metals were 22% off, mostly too high, which passes, but is no better than guessing one value for all (rev-vdW-DF2 was 30% off, mostly too low, and misses). Without Au and Ag r²SCAN+rVV10's error is 32%, which would miss. The 31 on bare oxides and graphite were 18% off, which passes (rev-vdW-DF2 was 29% off, and misses). The 20 prefactors of desorption were 1.5 decades off, mostly too high, which only just passes, but is no better than guessing one value for all. The 16 free-energy barriers to a first reaction on metals were 26% off, mostly too low, which misses (rev-vdW-DF2 was 26% off, mostly too low, and misses). The 14 free-energy barriers to a layer's decomposition on metals were 51% off, mostly too high, which misses, and is no better than guessing one value for all (rev-vdW-DF2 was 50% off, and misses). The worst was four times too high, in a perfect layer that left its fragments no free site, and 3 more layers gave no value. The 10 chances that a precursor reacts at a collision were 4.2 decades off, too high in 8, which misses, and is no better than guessing one value for all (rev-vdW-DF2 was 4.0 decades off, too high in 8, and misses). About half of those references are our estimates from the dose that saturates a face, whereas the calculation is for its best site. The 12 chances that H₂ or CH₄ reacts at a collision with a metal were 1.6 decades off, too high in 12, which passes (rev-vdW-DF2 was 1.0 decades off, too high in 10, and passes). The 43 full layers' densities were 27% off, which misses. On metals the outcome was right for 42 of 43 molecules that react on heating, and 18 of 27 that leave whole, which misses. Another 5 of its slowest cases hadn't ended. No rate was checked for a precursor of Mo, Ru or Hf, on a native oxide, or for any precursor on a layer.", "In r²SCAN+rVV10, 39 bound states moved by 0.02 eV on average (1% of the binding), and by 0.2 eV at most. The tops of 34 fastest reactions moved by 0.11 eV (11% of the barrier): four were lower by 0.1 to 0.5 eV, and three were higher, the worst by 0.8 and 1.2 eV. Once a slower reaction's top fell by 0.5 eV, which made it the fastest. Both searches share their potentials and their rules for sites, so they can miss the same path.", "Outside the rates, energies are electronic ones, extrapolated to no smearing, with no zero-point, thermal or entropy terms and no spin–orbit coupling. They hold for this slab and coverage, and the slab's size wasn't varied for this case.", "The face is one ideal slab, without steps, defects or impurities other than any that its description names, and it carries one such molecule in each cell.", "These are calculated steps on ideal slabs, and no forecast of whether or where a film grows, even where the methods agree. A rule that we built on such steps called 22 of 50 published cases of selective deposition rightly (44%), where always saying “no selectivity” gets 25."], "binding": {"value": {"quantity": "adsorption energy, which is negative where it binds. With its sign turned it's the barrier to desorption, if none lies in the way of adsorption", "eV": {"r²SCAN+rVV10": -0.41, "HSE06-D3(BJ)": -0.48, "optB88-vdW": -0.56, "rev-vdW-DF2": -0.37, "ωB97M-V": -0.48}, "agreement": "The slab's 5 methods with dispersion agree on the sign, and span 0.19 eV, or 46% of r²SCAN+rVV10's value."}, "relaxed_poses_above_the_lowest_in_r²SCAN+rVV10_eV": "0.00, 0.01, 0.06, 0.07, 0.07, 0.08, 0.11. These are the relaxations' own energies, before any search for a lower magnetic state.", "held_by": "no bond or hydrogen bond, going by distances", "shortest_distances_Å": {"its S to the face's Cl": 3.44}, "states": {"the surface alone": {"bonded_neighbours_Å": {"O87": "Si63 1.61, Si83 1.61", "Cl100": "Si76 2.02"}, "bader_charges_e": {"O87": -1.68, "Cl100": -0.78}, "gap_eV": {"r²SCAN+rVV10": 6.78, "HSE06-D3(BJ)": 7.74}, "band_edges_from_the_vacuum_eV": {"r²SCAN+rVV10": {"highest_filled": -8.57, "lowest_empty": -1.79}, "HSE06-D3(BJ)": {"highest_filled": -9.26, "lowest_empty": -1.52}}, "dipole_e_Å": -0.64}, "the free molecule": {"bonded_neighbours_Å": {"S109": "H119 1.34, C108 1.82", "H117": "C108 1.09"}, "bader_charges_e": {"S109": 0.0, "H117": 0.01}, "homo_lumo_gap_eV": {"r²SCAN+rVV10": 5.37, "HSE06-D3(BJ)": 5.76}}, "the bound molecule": {"bonded_neighbours_Å": {"O87": "Si83 1.61, Si63 1.61", "Cl100": "Si76 2.02", "S109": "H119 1.34, C108 1.82", "H117": "C108 1.09"}, "bader_charges_e": {"O87": -1.68, "Cl100": -0.78, "S109": -0.01, "H117": 0.02, "sum over the atoms from the gas": 0.0}, "gap_eV": {"r²SCAN+rVV10": 4.04, "HSE06-D3(BJ)": 4.89}, "dipole_e_Å": -0.58}}, "vibrations": {"method": "r²SCAN+rVV10, harmonic, with imaginary wavenumbers written as negative", "moving_atoms": "C4H10S", "zero_point_energy_less_the_reactants_eV": 0.03, "wavenumbers_per_cm": [3119, 3094, 3087, 3058, 3048, 3043, 3018, 3006, 2999, 2679, 1495, 1492, 1480, 1477, 1466, 1399, 1362, 1359, 1319, 1297, 1257, 1215, 1138, 1104, 1070, 983, 963, 880, 858, 786, 726, 701, 434, 314, 286, 264, 213, 143, 137, 89, 74, 49, 43, 35, 25]}, "positions_Å": "Si63 13.29 -1.90 11.80; Si76 12.53 0.99 12.31; Si83 11.02 -3.61 12.81; O87 12.34 -2.70 12.83; Cl100 12.53 1.75 14.18; C105 14.20 -4.01 16.42; C106 13.97 -2.85 17.38; C107 12.58 -2.22 17.26; C108 12.41 -1.45 15.96; S109 10.73 -0.77 15.69; H110 13.47 -4.81 16.60; H111 14.09 -3.72 15.38; H112 15.20 -4.44 16.54; H113 14.73 -2.07 17.21; H114 14.11 -3.19 18.40; H115 11.82 -3.01 17.31; H116 12.39 -1.55 18.10; H117 12.68 -2.06 15.10; H118 13.06 -0.57 15.95; H119 10.07 -1.93 15.87"}, "reactions": [{"sort": "condensation of its S–H with the face's Cl", "equation": "Cl* + BuSH → SBu* + HCl", "reacting_bonds": {"where_the_path's_search_began": "in place of a Cl atom bonded to one Si", "bonds_to_form": ["H119–Cl104", "S109–Si84"], "bonds_to_break": ["Cl104–Si84", "H119–S109"]}, "outcome": "Two saddles were found on the path.", "clusters": "A value “on a cluster” is the slab's in ωB97M-V, plus the named method's less ωB97M-V's on C4H13ClO3SSi, which is cut from each structure around the reacting atoms, with H on its 3 cut bonds. A gas is its own cluster. Those runs are the DFT code's, all-electron and scalar-relativistic, with the functionals in x2c-TZVPPall with added diffuse functions, and with no counterpoise correction. CCSD(T) is on restricted Hartree–Fock orbitals, with a frozen core and frozen natural orbitals, in x2c-TZVPPall, and MP2 adds the step to x2c-QZVPPall with diffuse functions, without extrapolating. Whatever the cluster leaves out, such as most of a molecule's binding by dispersion, stays the hybrid's. As a test of the cut, the change from r²SCAN+rVV10 to ωB97M-V in the barrier differs by 0.02 eV between cluster and slab, or 2% of that value.", "values": [{"quantity": "barrier, from the bound molecule to the highest saddle", "eV": {"r²SCAN+rVV10": 1.41, "HSE06-D3(BJ)": 1.42, "optB88-vdW": 1.42, "rev-vdW-DF2": 1.35, "ωB97M-V": 1.52}, "agreement": "The slab's 5 methods with dispersion span 0.17 eV, or 12% of r²SCAN+rVV10's value."}, {"quantity": "energy of the highest saddle, from the reactants apart", "eV": {"r²SCAN+rVV10": 1.0, "CCSD(T) on a cluster": 1.14, "HSE06-D3(BJ)": 0.94, "optB88-vdW": 0.86, "rev-vdW-DF2": 0.98, "ωB97M-V": 1.04}, "agreement": "The slab's 5 methods with dispersion agree on the sign, and span 0.18 eV, or 18% of r²SCAN+rVV10's value."}, {"quantity": "reaction energy with all the products on the surface, from the reactants apart", "eV": {"r²SCAN+rVV10": -0.09, "CCSD(T) on a cluster": -0.06, "HSE06-D3(BJ)": -0.18, "optB88-vdW": -0.25, "rev-vdW-DF2": -0.1, "ωB97M-V": -0.06}, "agreement": "The slab's 5 methods with dispersion agree on the sign, and span 0.19 eV, about a value near zero."}, {"quantity": "reaction energy with the by-product in the gas, from the reactants apart", "eV": {"r²SCAN+rVV10": 0.24, "CCSD(T) on a cluster": 0.2, "HSE06-D3(BJ)": 0.16, "optB88-vdW": 0.12, "rev-vdW-DF2": 0.2, "ωB97M-V": 0.21}, "agreement": "The slab's 5 methods with dispersion agree on the sign, and span 0.12 eV, or 50% of r²SCAN+rVV10's value."}, {"quantity": "desorption energy of the by-product, which includes the surface's relaxation afterwards, with no barrier searched for", "eV": {"r²SCAN+rVV10": 0.33, "CCSD(T) on a cluster": 0.26, "HSE06-D3(BJ)": 0.34, "optB88-vdW": 0.37, "rev-vdW-DF2": 0.31, "ωB97M-V": 0.27}, "agreement": "The slab's 5 methods with dispersion agree on the sign, and span 0.10 eV, or 30% of r²SCAN+rVV10's value."}], "notes": ["Where two minima follow each other on the path, the saddle between them wasn't located. They can differ in conformation or in bonding."], "states": [{"state": "the path's start", "is": "a minimum", "energy_eV": -0.19, "lengths_Å": {"H119–Cl104": 4.49, "S109–Si84": 5.56, "Cl104–Si84": 2.01, "H119–S109": 1.34}, "bonded_neighbours_Å": {"Si84": "O88 1.61, O79 1.61, O60 1.62, Cl104 2.01", "Cl104": "Si84 2.01", "S109": "H119 1.34, C108 1.82", "H119": "S109 1.34"}, "bader_charges_e": {"Si84": 3.3, "Cl104": -0.78, "S109": 0.0, "H119": -0.06, "sum over the atoms from the gas": 0.01}, "gap_eV": {"r²SCAN+rVV10": 4.07, "HSE06-D3(BJ)": 4.95}, "dipole_e_Å": -0.48}, {"state": "saddle 1", "is": "a saddle", "energy_eV": 1.0, "lengths_Å": {"H119–Cl104": 2.73, "S109–Si84": 2.89, "Cl104–Si84": 2.11, "H119–S109": 1.34}, "angles_deg": {"Si84–Cl104–H119": 85, "S109–H119–Cl104": 95, "Cl104–Si84–S109": 76, "H119–S109–Si84": 95}, "imaginary_wavenumber_per_cm": 78, "bonded_neighbours_Å": {"Si84": "O79 1.62, O88 1.63, O60 1.66, Cl104 2.11", "Cl104": "Si84 2.11", "S109": "H119 1.34, C108 1.82", "H119": "S109 1.34"}, "bader_charges_e": {"Si84": 3.21, "Cl104": -0.77, "S109": 0.0, "H119": -0.01}, "gap_eV": {"r²SCAN+rVV10": 4.66, "HSE06-D3(BJ)": 5.45}, "dipole_e_Å": -0.28}, {"state": "intermediate 1", "is": "a minimum", "energy_eV": 0.86, "lengths_Å": {"H119–Cl104": 2.5, "S109–Si84": 2.35, "Cl104–Si84": 2.26, "H119–S109": 1.35}}, {"state": "intermediate 2", "is": "a minimum", "energy_eV": 0.86, "lengths_Å": {"H119–Cl104": 2.49, "S109–Si84": 2.33, "Cl104–Si84": 2.27, "H119–S109": 1.35}}, {"state": "saddle 2", "is": "a saddle", "energy_eV": 0.93, "lengths_Å": {"H119–Cl104": 2.0, "S109–Si84": 2.26, "Cl104–Si84": 2.56, "H119–S109": 1.4}, "angles_deg": {"Si84–Cl104–H119": 66, "S109–H119–Cl104": 127, "Cl104–Si84–S109": 78, "H119–S109–Si84": 84}, "imaginary_wavenumber_per_cm": 200, "bonded_neighbours_Å": {"Si84": "O79 1.61, O88 1.62, O60 1.67, S109 2.26, Cl104 2.56", "Cl104": "Si84 2.56", "S109": "H119 1.40, C108 1.84, Si84 2.26", "H119": "S109 1.40"}, "bader_charges_e": {"Si84": 3.2, "Cl104": -0.7, "S109": -0.36, "H119": 0.2}, "gap_eV": {"r²SCAN+rVV10": 4.99, "HSE06-D3(BJ)": 5.88}, "dipole_e_Å": -0.19}, {"state": "the path's end", "is": "a minimum", "energy_eV": -0.09, "lengths_Å": {"H119–Cl104": 1.32, "S109–Si84": 2.11, "Cl104–Si84": 3.89, "H119–S109": 2.17}, "bonded_neighbours_Å": {"Si84": "O88 1.62, O79 1.62, O60 1.63, S109 2.11", "Cl104": "H119 1.32", "S109": "C108 1.85, Si84 2.11", "H119": "Cl104 1.32"}, "bader_charges_e": {"Si84": 3.24, "Cl104": -0.4, "S109": -0.78, "H119": 0.33}, "gap_eV": {"r²SCAN+rVV10": 5.18, "HSE06-D3(BJ)": 6.0}, "dipole_e_Å": -0.52}, {"state": "the surface after the step", "is": "a minimum", "lengths_Å": {"S109–Si84": 2.09}, "bonded_neighbours_Å": {"Si84": "O88 1.62, O79 1.62, O60 1.63, S109 2.09", "S109": "C108 1.85, Si84 2.09"}, "bader_charges_e": {"Si84": 3.23, "S109": -0.8}, "gap_eV": {"r²SCAN+rVV10": 4.76, "HSE06-D3(BJ)": 5.61}, "band_edges_from_the_vacuum_eV": {"r²SCAN+rVV10": {"highest_filled": -6.32, "lowest_empty": -1.56}, "HSE06-D3(BJ)": {"highest_filled": -6.9, "lowest_empty": -1.29}}, "dipole_e_Å": -0.42}, {"state": "the leaving gas", "is": "a molecule of HCl", "lengths_Å": {"H119–Cl104": 1.28}, "bonded_neighbours_Å": {"Cl104": "H119 1.28", "H119": "Cl104 1.28"}, "bader_charges_e": {"Cl104": -0.29, "H119": 0.29}, "homo_lumo_gap_eV": {"r²SCAN+rVV10": 7.77, "HSE06-D3(BJ)": 8.29}}], "vibrations_at_its_top": {"method": "r²SCAN+rVV10, harmonic, with imaginary wavenumbers written as negative", "moving_atoms": "C4H10ClSSi", "zero_point_energy_less_the_reactants_eV": 0.04, "wavenumbers_per_cm": [3116, 3099, 3088, 3059, 3053, 3032, 3017, 3008, 2999, 2686, 1503, 1495, 1489, 1478, 1460, 1402, 1376, 1331, 1327, 1312, 1255, 1235, 1132, 1112, 1063, 1026, 960, 905, 861, 763, 728, 710, 683, 618, 493, 479, 402, 338, 284, 256, 229, 213, 166, 134, 130, 107, 82, 68, 30, 19, -62]}, "positions_Å": {"saddle 1": "O60 0.14 4.66 12.13; O79 -1.21 6.81 12.27; Si84 0.01 6.06 13.02; O88 1.50 6.64 12.74; Cl104 -0.11 7.03 14.89; C105 0.89 2.14 19.23; C106 1.20 2.78 17.89; C107 -0.06 3.13 17.11; C108 0.27 3.82 15.79; S109 -1.20 4.09 14.75; H110 0.29 2.80 19.86; H111 0.33 1.21 19.10; H112 1.81 1.90 19.78; H113 1.82 2.10 17.29; H114 1.81 3.68 18.04; H115 -0.64 2.23 16.92; H116 -0.69 3.79 17.71; H117 0.93 3.19 15.19; H118 0.76 4.78 15.95; H119 -1.79 4.98 15.56", "the surface after the step": "O60 0.01 4.75 11.79; O79 -1.47 6.77 12.39; Si84 -0.17 5.94 12.89; O88 1.15 6.88 12.84; C105 3.09 4.08 18.61; C106 2.89 4.82 17.30; C107 1.47 4.67 16.76; C108 1.33 5.37 15.42; S109 -0.43 5.32 14.86; H110 2.40 4.44 19.38; H111 2.90 3.01 18.49; H112 4.10 4.20 18.99; H113 3.60 4.45 16.55; H114 3.12 5.88 17.44; H115 1.22 3.62 16.65; H116 0.76 5.10 17.47; H117 1.96 4.88 14.67; H118 1.63 6.42 15.48"}}, {"sort": "scission of its S–H bond", "equation": "BuSH → SBu* + H*, by S–H scission, opening one of the face's Si–O bonds", "reacting_bonds": {"where_the_path's_search_began": "with the molecule's H brought to an O atom bonded to two Si, and its S to a Si atom bonded to one Cl and three O, across the bond between those", "bonds_to_form": ["H119–O80", "S109–Si82"], "bonds_to_break": ["S109–H119", "O80–Si82"]}, "outcome": "One saddle was found on the path. Another proposed path has a saddle 0.15 eV lower in r²SCAN+rVV10, but was passed over, as its product was poorer or its other stages higher or not found.", "values": [{"quantity": "barrier, from the bound molecule to the highest saddle", "eV": {"r²SCAN+rVV10": 2.06, "HSE06-D3(BJ)": 2.07, "optB88-vdW": 2.07, "rev-vdW-DF2": 1.94, "ωB97M-V": 2.2}, "agreement": "The slab's 5 methods with dispersion span 0.26 eV, or 13% of r²SCAN+rVV10's value."}, {"quantity": "energy of the highest saddle, from the reactants apart", "eV": {"r²SCAN+rVV10": 1.65, "HSE06-D3(BJ)": 1.59, "optB88-vdW": 1.51, "rev-vdW-DF2": 1.58, "ωB97M-V": 1.72}, "agreement": "The slab's 5 methods with dispersion agree on the sign, and span 0.21 eV, or 13% of r²SCAN+rVV10's value."}, {"quantity": "reaction energy with all the products on the surface, from the reactants apart", "eV": {"r²SCAN+rVV10": 0.96, "HSE06-D3(BJ)": 0.91, "optB88-vdW": 0.88, "rev-vdW-DF2": 0.99, "ωB97M-V": 0.94}, "agreement": "The slab's 5 methods with dispersion agree on the sign, and span 0.11 eV, or 11% of r²SCAN+rVV10's value."}], "states": [{"state": "the saddle", "is": "a saddle", "energy_eV": 1.65, "lengths_Å": {"H119–O80": 1.03, "S109–Si82": 2.26, "S109–H119": 1.91, "O80–Si82": 2.04}, "angles_deg": {"S109–H119–O80": 129, "Si82–O80–H119": 89, "H119–S109–Si82": 65, "O80–Si82–S109": 77}, "imaginary_wavenumber_per_cm": 52, "bonded_neighbours_Å": {"O80": "H119 1.03, Si56 1.65, Si82 2.04", "Si82": "O86 1.62, O58 1.68, O80 2.04, Cl102 2.09, S109 2.26", "S109": "C108 1.83, Si82 2.26", "H119": "O80 1.03"}, "bader_charges_e": {"O80": -1.52, "Si82": 3.11, "S109": -0.67, "H119": 0.59, "sum over the atoms from the gas": 0.03}, "gap_eV": {"r²SCAN+rVV10": 4.5, "HSE06-D3(BJ)": 5.33}, "dipole_e_Å": -0.43}, {"state": "the path's end", "is": "a minimum", "energy_eV": 0.96, "lengths_Å": {"H119–O80": 0.96, "S109–Si82": 2.11, "S109–H119": 2.39, "O80–Si82": 2.87}, "bonded_neighbours_Å": {"O80": "H119 0.96, Si56 1.62", "Si82": "O86 1.62, O58 1.64, Cl102 2.05, S109 2.11", "S109": "C108 1.83, Si82 2.11", "H119": "O80 0.96"}, "bader_charges_e": {"O80": -1.45, "Si82": 3.14, "S109": -0.8, "H119": 0.61, "sum over the atoms from the gas": -0.05}, "gap_eV": {"r²SCAN+rVV10": 5.13, "HSE06-D3(BJ)": 5.95}, "dipole_e_Å": -0.25}]}], "rates": {"about": "Rates are by transition-state theory, from each named method's energies on r²SCAN+rVV10's structures, with a value for each temperature. The spread is the range of the methods' logarithms. rev-vdW-DF2 and optB88-vdW are close kin, so their agreement shows little. Gases are ideal, with their translation, rigid rotation, symmetry number and spin. Calculated vibrations are r²SCAN+rVV10's harmonic ones, of the whole molecule and of the surface's light atoms that it engages. A small imaginary one counts as real, and any under 50 cm⁻¹ is raised to that. Estimated vibrations come from a rule of ours, which turns a gas's rigid motions into soft vibrations and is fitted to calculated ones, so their prefactors are only typical ones. On 919 calculated states, most of them outside that fit, it misses the free energy's thermal part by 12% on average (about 13-fold in a rate at 280 °C), and by far more with bulky ligands, so it's shifted to match a like calculated state where there is one. Every site is taken to cover 0.2 nm², to match the calculated one, to ignore its neighbours and to trap each molecule that strikes it while it's empty. Desorption follows from that by detailed balance. “At once” marks a constant over kT/h, about 10¹³ s⁻¹, where this theory fails and no spread is given. A reaction's rate is how fast an unreacted site is converted for good, if that were its only reaction. A product can fall back until its by-product leaves, or until a further step uses it up, which is assumed to take a second. Only the time that a site spends unreacted is counted, so a rate can exceed that step's. The rate includes the wait for a molecule, so it can't exceed the collisions, and methods that all reach that limit may still differ on the barrier. Tunnelling, other conformers and a weakly bound molecule's free gliding are left out, so the spread isn't the whole error. These are single steps on an ideal face, and not rates of growth.", "celsius": [150, 250, 350, 450], "gas_pressure_Pa": 10, "log10_collisions_with_a_site_per_second": [4.4, 4.4, 4.3, 4.3], "the_whole_molecule": {"vibrations": "calculated", "entropy_of_adsorption_J_per_mol_K_at_250_C_and_1_bar": -165, "desorption": {"log10_rate_constant_per_second": {"r²SCAN+rVV10": ["at once", "at once", "at once", "at once"], "rev-vdW-DF2": ["at once", "at once", "at once", "at once"], "optB88-vdW": [11.4, 12.5, "at once", "at once"], "HSE06-D3(BJ)": [12.5, "at once", "at once", "at once"], "ωB97M-V": [12.4, "at once", "at once", "at once"]}}, "log10_share_of_sites_taken_if_it_did_not_react": {"r²SCAN+rVV10": [-8.8, -9.5, -10.0, -10.4], "rev-vdW-DF2": [-9.3, -10.0, -10.4, -10.7], "optB88-vdW": [-7.0, -8.1, -8.8, -9.3], "HSE06-D3(BJ)": [-8.0, -8.9, -9.5, -9.9], "ωB97M-V": [-8.0, -8.9, -9.5, -9.9], "spread": [2.3, 1.9, 1.6, 1.4]}}, "reactions": [{"equation": "Cl* + BuSH → SBu* + HCl", "vibrations": "calculated", "over_its_transition_state_from_the_bound_molecule": {"log10_prefactor_per_second_at_250_C": 11.5, "arrhenius_activation_energy_eV_at_250_C": {"r²SCAN+rVV10": 1.41, "rev-vdW-DF2": 1.35, "optB88-vdW": 1.42, "HSE06-D3(BJ)": 1.42, "ωB97M-V": 1.52}, "log10_rate_constant_per_second": {"r²SCAN+rVV10": [-5.3, -2.1, 0.1, 1.7], "rev-vdW-DF2": [-4.7, -1.6, 0.5, 2.0], "optB88-vdW": [-5.5, -2.2, 0.0, 1.6], "HSE06-D3(BJ)": [-5.5, -2.2, 0.0, 1.6], "ωB97M-V": [-6.6, -3.2, -0.8, 0.9], "spread": [1.9, 1.6, 1.3, 1.1]}}, "log10_reverse_rate_constant_per_second": {"r²SCAN+rVV10": [-1.8, 0.7, 2.5, 3.7], "rev-vdW-DF2": [-1.8, 0.7, 2.4, 3.7], "optB88-vdW": [-2.0, 0.6, 2.3, 3.6], "HSE06-D3(BJ)": [-2.2, 0.4, 2.2, 3.4], "ωB97M-V": [-2.0, 0.6, 2.3, 3.6], "spread": [0.4, 0.3, 0.3, 0.3]}, "desorption_of_its_by_product": {"log10_prefactor_per_second_at_250_C": 14.9, "arrhenius_activation_energy_eV_at_250_C": {"r²SCAN+rVV10": 0.26, "rev-vdW-DF2": 0.23, "optB88-vdW": 0.3, "HSE06-D3(BJ)": 0.27, "ωB97M-V": 0.2}, "log10_rate_constant_per_second": {"r²SCAN+rVV10": [11.8, 12.4, 12.8, 13.0], "rev-vdW-DF2": [12.1, 12.6, 13.0, "at once"], "optB88-vdW": [11.3, 12.0, 12.5, 12.8], "HSE06-D3(BJ)": [11.7, 12.3, 12.7, 13.0], "ωB97M-V": [12.5, 13.0, "at once", "at once"], "spread": [1.2, 1.0, null, null]}}, "log10_chance_that_a_colliding_molecule_reacts_before_it_leaves": {"r²SCAN+rVV10": [-18.5, -16.0, -14.3, -13.0], "rev-vdW-DF2": [-18.4, -15.9, -14.2, -12.9], "optB88-vdW": [-16.9, -14.7, -13.2, -12.0], "HSE06-D3(BJ)": [-17.9, -15.5, -13.9, -12.6], "ωB97M-V": [-19.1, -16.5, -14.7, -13.3], "spread": [2.2, 1.8, 1.5, 1.3]}, "log10_rate_per_site_per_second_if_it_were_the_only_reaction": {"r²SCAN+rVV10": [-14.1, -11.6, -9.9, -8.7], "rev-vdW-DF2": [-14.0, -11.5, -9.9, -8.6], "optB88-vdW": [-12.5, -10.3, -8.8, -7.7], "HSE06-D3(BJ)": [-13.5, -11.1, -9.5, -8.3], "ωB97M-V": [-14.6, -12.1, -10.3, -9.0], "spread": [2.1, 1.8, 1.5, 1.3]}}, {"equation": "BuSH → SBu* + H*, by S–H scission, opening one of the face's Si–O bonds", "note": "By r²SCAN+rVV10 at 150 °C its product mostly falls back, so its rate rests on the assumed further step, and would be higher if that is quicker.", "vibrations": "calculated and estimated", "over_its_transition_state_from_the_bound_molecule": {"log10_prefactor_per_second_at_250_C": 11.5, "log10_rate_constant_per_second": {"r²SCAN+rVV10": [-13.1, -8.4, -5.2, -2.9], "rev-vdW-DF2": [-11.7, -7.3, -4.3, -2.1], "optB88-vdW": [-13.2, -8.5, -5.3, -3.0], "HSE06-D3(BJ)": [-13.2, -8.5, -5.3, -3.0], "ωB97M-V": [-14.7, -9.7, -6.3, -3.8], "spread": [3.0, 2.4, 2.0, 1.7]}}, "log10_rate_per_site_per_second_if_it_were_the_only_reaction": {"r²SCAN+rVV10": [-26.3, -24.0, -22.5, -21.3], "rev-vdW-DF2": [-26.7, -24.4, -22.7, -21.6], "optB88-vdW": [-25.4, -23.3, -21.8, -20.8], "HSE06-D3(BJ)": [-25.7, -23.5, -22.0, -21.0], "ωB97M-V": [-26.1, -23.8, -22.3, -21.2], "spread": [1.3, 1.1, 0.9, 0.8]}}]}, "run_times": ["placing of the adsorbate's starts, by geometry alone: 5 s on 4 vCPUs (AMD EPYC).", "relaxations with a learned potential, and not DFT, 2 runs (119 atoms): 1 to 34 s each on one shared H100.", "anneals by molecular dynamics, and relaxations with a learned potential, and not DFT, 3 runs (117 to 119 atoms): 35 to 57 s each on one shared H100.", "search for poses with the learned potential PET-MAD-S 1.6.0 and D3 (119 atoms): 721 s on 16 vCPUs (Intel Xeon).", "r²SCAN+rVV10 relaxation, with the learned potential PET-MAD choosing the steps, 14 runs (104 to 119 atoms): 42 to 126 s each on 16 vCPUs (AMD EPYC, Intel Xeon).", "r²SCAN+rVV10 single point, with a search for lower electronic states, 17 runs (104 to 119 atoms): 54 to 317 s each on 16 vCPUs (AMD EPYC, Intel Xeon).", "r²SCAN+rVV10 relaxation of a molecule in the DFT code, with the learned potential PET-MAD choosing the steps, 2 runs (2 to 15 atoms): 18 to 25 s each on 8 vCPUs (AMD EPYC, Intel Xeon).", "r²SCAN+rVV10 single point of a molecule in the DFT code, with a search for lower electronic states, 2 runs (2 to 15 atoms): 25 to 36 s each on 8 vCPUs (AMD EPYC, Intel Xeon).", "search for the step's paths with the learned potential PET-MAD and D3(BJ), 2 runs (119 atoms): 2,995 to 3,991 s each on 16 vCPUs (AMD EPYC, Intel Xeon).", "first guesses at the step's saddles with the learned potential PET-MAD and D3(BJ), 2 runs (119 atoms): 354 to 483 s each on 16 vCPUs (AMD EPYC).", "searches for saddles and their ends with a learned potential, and not DFT, 6 runs (119 atoms): 32 to 307 s each on one shared H100.", "turning groups about their bonds, with no energies, 2 runs: 2 to 3 s each on 4 vCPUs (AMD EPYC).", "checks of the proposed structures with the learned potential PET-MAD and D3(BJ), 2 runs (119 atoms): 116 to 123 s each on 8 vCPUs (AMD EPYC, Intel Xeon).", "r²SCAN+rVV10 search for saddles and their ends in the DFT code, with the learned potential PET-MAD choosing the steps, 2 runs (119 atoms): 1,310 to 1,432 s each on 32 vCPUs (AMD EPYC, Intel Xeon).", "rev-vdW-DF2 single point of a molecule in the DFT code, with a search for lower electronic states, 2 runs (2 to 15 atoms): 18 to 48 s each on 8 vCPUs (AMD EPYC, Intel Xeon).", "optB88-vdW single point of a molecule in the DFT code, with a search for lower electronic states, 2 runs (2 to 15 atoms): 18 to 44 s each on 8 vCPUs (AMD EPYC, Intel Xeon).", "HSE06-D3(BJ) single point of a molecule in the DFT code, with a search for lower electronic states, 2 runs (2 to 15 atoms): 21 to 48 s each on 8 vCPUs (AMD EPYC, Intel Xeon).", "ωB97M-V single point of a molecule in the DFT code, with a search for lower electronic states, 2 runs (2 to 15 atoms): 61 to 114 s each on 8 vCPUs (AMD EPYC, Intel Xeon).", "rev-vdW-DF2 single point, with a search for lower electronic states, 2 runs (104 to 119 atoms): 49 to 189 s each on 16 vCPUs (AMD EPYC, Intel Xeon).", "optB88-vdW single point, with a search for lower electronic states, 2 runs (104 to 119 atoms): 42 to 52 s each on 16 vCPUs (AMD EPYC).", "HSE06-D3(BJ) single point, with a search for lower electronic states, 2 runs (104 to 119 atoms): 206 to 208 s each on 16 vCPUs (AMD EPYC).", "ωB97M-V single point, with a search for lower electronic states, 2 runs (104 to 119 atoms): 459 to 2,207 s each on 16 vCPUs (AMD EPYC, Intel Xeon).", "rev-vdW-DF2 single points on 5 structures in the DFT code, with a search for lower electronic states (119 atoms): 231 s on 16 vCPUs (AMD EPYC).", "optB88-vdW single points on 5 structures in the DFT code, with a search for lower electronic states (119 atoms): 319 s on 16 vCPUs (AMD EPYC).", "HSE06-D3(BJ) single points on 5 structures in the DFT code, with a search for lower electronic states (119 atoms): 3,621 s on 16 vCPUs (Intel Xeon).", "ωB97M-V single points on 5 structures in the DFT code, with a search for lower electronic states (119 atoms): 3,276 s on 16 vCPUs (AMD EPYC).", "rev-vdW-DF2 single points on 3 structures in the DFT code, with a search for lower electronic states (119 atoms): 214 s on 16 vCPUs (Intel Xeon).", "optB88-vdW single points on 3 structures in the DFT code, with a search for lower electronic states (119 atoms): 148 s on 16 vCPUs (AMD EPYC).", "HSE06-D3(BJ) single points on 3 structures in the DFT code, with a search for lower electronic states (119 atoms): 1,298 s on 16 vCPUs (Intel Xeon).", "ωB97M-V single points on 3 structures in the DFT code, with a search for lower electronic states (119 atoms): 5,785 s on 16 vCPUs (Intel Xeon).", "r²SCAN+rVV10 force constants by finite differences in the DFT code, 9 runs (104 to 119 atoms): 483 to 2,255 s each on 16 vCPUs (AMD EPYC, Intel Xeon).", "r²SCAN+rVV10 force constants by finite differences in the DFT code, 2 runs (2 to 15 atoms): 59 to 478 s each on 8 vCPUs (AMD EPYC, Intel Xeon).", "single points of a molecule or a capped cluster in HSE06-D3(BJ), ωB97M-V, r²SCAN+rVV10, in a triple-zeta basis, in the DFT code, 8 runs (2 to 23 atoms): 5 to 28 s each on 8 vCPUs (AMD EPYC, Intel Xeon).", "CCSD(T) of a molecule or a capped cluster in a triple-zeta basis, with MP2 in a quadruple-zeta one, in the DFT code, 3 runs (2 to 15 atoms): 5 to 68 s each on 8 vCPUs (AMD EPYC, Intel Xeon).", "CCSD(T) of a molecule or a capped cluster in a triple-zeta basis, with MP2 in a quadruple-zeta one, in the DFT code, 4 runs (23 atoms): 55 to 366 s each on 32 vCPUs (Intel Xeon).", "CCSD(T) of a molecule or a capped cluster in a triple-zeta basis, with MP2 in a quadruple-zeta one, in the DFT code (21 atoms): 277 s on 16 vCPUs (Intel Xeon)."]}